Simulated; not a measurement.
{"formula": "Zr3Fe2Si3", "space_group": "Cmcm", "property": "surface energy and work function", "of": {"face": "(0 2 1)", "termination": "Zr, with Si at 0.21 Å beneath it as cut"}, "method": {"name": "r²SCAN on a slab", "program": "dft", "known_error": "In our r²SCAN tests on four faces of Fe and Ni, work functions were 0.25 to 1.0 eV too low, and Fe's mean surface energy matched measurement; other magnets' are untested."}, "notes": ["Those differ slightly, which adds to the error of any difference between the runs, and can by itself fail a check.", "The slab was started in the crystal's magnetic order, and no other was tried at the face.", "The surface stress is rough: in our test on one face of a metal, it went from 0.8 to 1.9 N/m with the mesh and the thickness.", "The moments are sizes, for each element's outermost atoms, however deep those lie. Each is within a sphere whose radius is about 0.4 of its atom's shortest bond, so a change in that bond at the face changes the value by that alone.", "The cut breaks 18.5 Zr–Si (2.76 to 3.04 Å), 16.7 Zr–Zr (3.36 to 3.53 Å), 11.1 Zr–Fe (2.80 to 3.08 Å), 3.7 Fe–Si (2.37 Å), 1.9 Fe–Fe (2.94 Å) and 1.9 Si–Si (2.49 Å) bonds per nm², for the two new faces together.", "The slab is bare and stoichiometric. A learned potential (PET-OMat) chose its cut and starting positions, from which r²SCAN relaxed it. A reconstruction may have been missed, and no other thickness was tried.", "The remaining notes are on the crystal's structure and ground state.", "r²SCAN puts the magnetic metals Cr, Fe and Co too low in energy beside many of their compounds, so one that has been made can seem unstable, most of all where that element is among its competing phases.", "r²SCAN can give a metal moments that are too large, or that the real one lacks, and can choose the wrong order."], "caution": "The crystal's structure or ground state is in some doubt; see the notes after the results.", "structure": {"cell": {"a": 3.831, "b": 10.148, "c": 13.158}, "sites": [["Zr", "4c", 0, 0.1327, 0.25], ["Zr", "8f", 0, 0.4227, 0.1157], ["Fe", "8f", 0, 0.2766, 0.5836], ["Si", "4c", 0, 0.8335, 0.25], ["Si", "8f", 0, 0.1099, 0.042]], "relaxed_in": "r²SCAN", "starting_structure": "a calculated one from the Materials Project", "slab": {"atoms": 96, "thickness_A": 14.2, "surface_cell": {"a": 7.66, "b": 14.23, "gamma": 97.7}}}, "values": {"surface_energy_J_per_m2": 2.16, "work_function_eV": 3.53, "tensile_surface_stress_averaged_over_directions_N_per_m": 0.0, "outer_atoms_move_out_from_slab_middle_A": {"Zr": -0.24}, "moment_within_spheres_of_topmost_atoms_μB": {"Fe": 2.53}, "their_moment_within_spheres_in_the_crystal_μB": {"Fe": 2.05}}, "ground_state": {"method": "r²SCAN", "program": "dft", "energy_above_hull_meV_per_atom": 27, "magnetic_order": "antiferromagnetic", "kind_of_order_is_decided_in_this_method": false}, "notes_on_the_results": {"notes": ["Another cut of this face gives 2.11 J/m².", "The remaining notes are on the crystal's structure and ground state.", "The magnetic order is undecided, since the lowest states are too close to rank with confidence.", "In its magnetic order, a distortion shifts atoms by up to 0.02 Å, which is averaged out in the structure that is given."]}, "run_times": {"this_property": ["The learned potential PET-OMat, first guess at the structure, which DFT may not use (32 atoms): 10 s on 4 vCPUs (AMD EPYC).", "The learned potential PET-OMat, screening and relaxations of candidate slabs, 4 runs: from 60 s (at most 96 atoms, 1 face) to 1.8 min (at most 96 atoms, 8 faces) on 16 vCPUs, summing to 5.4 min.", "r²SCAN relaxation in a fixed cell, 4 runs (spin-polarised, cell with vacuum, 6 steps): from 2.9 min (32 atoms, 35 k-points) to 7.4 min (96 atoms, 15 k-points) on 16 vCPUs (AMD EPYC), summing to 18 min.", "r²SCAN single point, 6 runs (spin-polarised): from 2.0 min (32 atoms, 400 k-points) to 8.9 min (96 atoms, 32 k-points, cell with vacuum) on 16 vCPUs (AMD EPYC), summing to 29 min.", "r²SCAN single point (32 atoms, 80 k-points, spin-polarised, cell with vacuum): 14 min on 16 vCPUs (AMD EPYC).", "Together these used 18 vCPU-hours.", "These runs were for 4 cuts of its faces together."]}}